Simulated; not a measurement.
{"formula": "SrB12H12", "space_group": "P31c", "property": "dielectric response", "method": {"name": "r²SCAN perturbation theory, at 0 K", "program": "dft", "known_error": "In our tests against measurements, in r²SCAN, electronic permittivities of main-group and closed-shell compounds were typically 4% too high (65 crystals), and static ones under 20 were 4% off (85, mostly measured at room temperature)."}, "notes": ["Harmonic stretches of bonds to H lie several per cent above the real ones.", "The indices and the reflectance, at normal incidence, hold well below the gap and above the vibrations, and the polarisability is by Clausius and Mossotti's relation. A single permittivity is a mean over directions, and the single index and the reflectance follow from the mean electronic permittivity. The principal indices are listed lowest first, and the birefringence is their spread.", "Tensors have x along a and y in the plane of a and b, and a Born tensor is that of the atom at its site's listed position, with a row for each direction of the field. An element's sites are numbered in the structure's order.", "The listed frequencies are harmonic, at Γ and transverse, with each degenerate set given once. Stability away from Γ wasn't calculated.", "The static permittivity is for a cell that keeps its shape, so it leaves out any part from a piezoelectric strain.", "The remaining notes are on the crystal's structure and ground state.", "The gap in r²SCAN is typically 20 to 30% too narrow, by our tests."], "structure": {"cell": {"a": 7.039, "c": 11.436}, "sites": [["Sr", "2b", "1/3", "2/3", -0.0002], ["B", "6c", 0.0724, 0.4723, 0.3441], ["B", "6c", 0.137, 0.7327, 0.4003], ["B", "6c", 0.1721, 0.5451, 0.4888], ["B", "6c", 0.2128, 0.7084, 0.2552], ["H", "6c", 0.0005, 0.7801, 0.9217], ["H", "6c", 0.0614, 0.4585, 0.573], ["H", "6c", 0.1119, 0.4466, 0.8207], ["H", "6c", 0.1266, 0.7392, 0.1727]], "relaxed_in": "r²SCAN", "starting_structure": "a calculated one from the Materials Project"}, "values": {"static_permittivity": 4.71, "electronic_permittivity": 2.95, "ionic_permittivity": 1.76, "refractive_index": 1.72, "principal_refractive_indices": [1.713, 1.713, 1.723], "birefringence": 0.009, "reflectance_below_the_gap": 0.07, "electronic_polarisability_Å3_per_formula_unit": 23.0, "static_permittivity_tensor": [[4.84, 0, 0], [0, 4.84, 0], [0, 0, 4.44]], "electronic_permittivity_tensor": [[2.94, 0, 0], [0, 2.94, 0], [0, 0, 2.97]], "born_charges_e": [{"site": "Sr", "mean": 2.6, "tensor": [[2.56, 0.01, 0], [-0.01, 2.56, 0], [0, 0, 2.67]]}, {"site": "B1", "mean": 0.05, "tensor": [[0.16, 0.28, 0.19], [0.2, 0.13, 0.11], [0.04, -0.04, -0.15]]}, {"site": "B2", "mean": 0.03, "tensor": [[0.26, -0.16, -0.07], [-0.01, -0.14, 0.03], [-0.07, 0.05, -0.03]]}, {"site": "B3", "mean": 0.05, "tensor": [[-0.04, 0.1, -0.26], [0.04, 0.02, -0.17], [-0.1, -0.14, 0.16]]}, {"site": "B4", "mean": 0.04, "tensor": [[0, -0.03, 0.14], [-0.02, -0.07, -0.01], [0.34, -0.08, 0.19]]}, {"site": "H1", "mean": -0.23, "tensor": [[-0.18, -0.17, -0.07], [-0.1, -0.36, -0.09], [-0.05, -0.1, -0.13]]}, {"site": "H2", "mean": -0.25, "tensor": [[-0.28, -0.17, 0.19], [-0.12, -0.2, 0.14], [0.12, 0.14, -0.28]]}, {"site": "H3", "mean": -0.28, "tensor": [[-0.53, -0.18, 0.03], [-0.2, -0.18, 0], [-0.05, -0.04, -0.12]]}, {"site": "H4", "mean": -0.27, "tensor": [[-0.18, 0.03, -0.11], [0.03, -0.1, 0.03], [-0.2, 0.07, -0.54]]}], "infrared_active_frequencies_cm-1": [54, 109, 113, 123, 150, 153, 170, 548, 550, 557, 558, 561, 594, 596, 599, 603, 603, 687, 690, 694, 694, 728, 735, 745, 762, 764, 766, 767, 775, 781, 782, 787, 794, 802, 809, 813, 819, 878, 884, 887, 912, 937, 939, 941, 956, 959, 959, 963, 965, 973, 988, 989, 998, 1003, 1015, 1018, 1034, 1036, 1092, 1095, 1110, 2545, 2546, 2550, 2556, 2558, 2565, 2578, 2578, 2586, 2597, 2597, 2609], "permittivity_that_each_adds": [0.02, 0.31, 0.87, 0.32, 0.02, 0.15, 0.0, 0.0, 0.0, 0.0, 0.0, 0.0, 0.0, 0.0, 0.0, 0.0, 0.0, 0.0, 0.0, 0.0, 0.0, 0.01, 0.0, 0.0, 0.0, 0.0, 0.0, 0.0, 0.0, 0.0, 0.0, 0.0, 0.0, 0.0, 0.0, 0.0, 0.0, 0.0, 0.0, 0.0, 0.0, 0.0, 0.0, 0.0, 0.0, 0.0, 0.0, 0.0, 0.0, 0.0, 0.0, 0.0, 0.0, 0.0, 0.0, 0.0, 0.0, 0.0, 0.01, 0.0, 0.0, 0.0, 0.0, 0.01, 0.0, 0.01, 0.0, 0.0, 0.0, 0.0, 0.01, 0.0, 0.0], "other_optical_frequencies_cm-1": [117, 125, 179, 548, 601, 689, 706, 748, 763, 765, 774, 800, 819, 876, 915, 938, 955, 972, 997, 1007, 1115, 2560, 2571, 2587, 2611], "highest_polar_longitudinal_frequency_cm-1": 2610}, "ground_state": {"method": "r²SCAN", "program": "dft", "energy_above_hull_meV_per_atom": 0, "magnetic_order": "none"}, "notes_on_the_results": {"notes": ["Of the 1.76 that the ions add to the mean permittivity, 0.87 comes from the vibration at 113 cm⁻¹ (kinetic energy 59% Sr and 37% B), 0.32 from that at 123 cm⁻¹ (54% B, 36% Sr and 10% H) and 0.31 from that at 109 cm⁻¹ (55% B and 39% Sr). The polar vibrations' mean frequency, weighted by what each adds and taken over inverse squares, is 119 cm⁻¹. That leaves out those under 109 cm⁻¹, which together add only 0.02.", "The lowest optical vibration's kinetic energy is 52% Sr and 43% B, and the highest one's 91% H."]}, "run_times": {"this_property": ["r²SCAN DFPT Γ-point phonons, permittivity and Born charges with their ground state (50 atoms, 32 k-points, further k-points of its own for the field's response): 1.8 min on 16 vCPUs (AMD EPYC)."]}}